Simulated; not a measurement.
{"formula": "C30H22Cl6N6Pd", "space_group": "P-1", "property": "orbital make-up of the electronic states", "method": {"name": "r²SCAN+rVV10, with Löwdin's projections of the states", "program": "our DFT code", "known_error": "In our tests on 61 crystals, our DFT code and VASP agreed within 0.05 eV on a centre and 1 point on a share nine times in ten, but another choice of orbitals often changes a share by 10 to 60% of itself, and typically moves a centre by 0.1 eV, or by 0.3 for an early metal's d and 0.7 for a metal's p."}, "notes": ["Our DFT code projects the states on free atoms' orbitals, made orthogonal by Löwdin's method, and our own script averages over energy, so counts and shares are approximate.", "A shell's centre is the mean energy of the middle 80% of its filled states, over all its element's atoms, and its marks are the means around their 10% and 90% points. Its count includes its share of the bonds, so a formally empty shell has one too.", "Energies are from the valence-band top, and states are counted down to −12 eV. A shell may have gaps between its marks, so its centre is a mean and needn't be a level. Weight in a distant band can pull a mark far out, and the centre too.", "The shares of the highest filled and the lowest empty state are means over any states that are degenerate with them. Those within 0.3 eV can differ, since a flatter band nearby can outweigh that state.", "The rest of the states lies in shells that aren't named, such as most elements' outer s, or in no orbital, as between the atoms. Most metals' empty p shells aren't projected on, so their neighbours' counts and shares take in part of that weight."], "caution": "Some of these results are doubtful; see the notes after them.", "structure": {"cell": {"a": 9.086, "b": 9.36, "c": 9.585, "alpha": 78.89, "beta": 84.58, "gamma": 66.21}, "sites": [["Pd", "1a", 0, 0, 0], ["C", "2i", 0.0455, 0.8817, 0.7186], ["C", "2i", 0.0582, 0.3233, 0.6481], ["C", "2i", 0.0681, 0.5746, 0.281], ["C", "2i", 0.0926, 0.6652, 0.1508], ["C", "2i", 0.1058, 0.1728, 0.735], ["C", "2i", 0.1299, 0.7452, 0.6559], ["C", "2i", 0.1565, 0.6873, 0.8935], ["C", "2i", 0.1792, 0.6038, 0.0319], ["C", "2i", 0.2024, 0.6233, 0.7653], ["C", "2i", 0.2509, 0.3188, 0.0139], ["C", "2i", 0.2872, 0.4339, 0.0583], ["C", "2i", 0.3501, 0.1606, 0.0546], ["C", "2i", 0.4248, 0.3843, 0.1381], ["C", "2i", 0.4525, 0.839, 0.3616], ["C", "2i", 0.4822, 0.7766, 0.8288], ["N", "2i", 0.015, 0.1786, 0.8539], ["N", "2i", 0.0619, 0.8487, 0.8596], ["N", "2i", 0.4817, 0.112, 0.1325], ["H", "2i", 0.025, -0.0001, 0.3337], ["H", "2i", 0.114, 0.3518, 0.5484], ["H", "2i", 0.1303, 0.448, 0.3108], ["H", "2i", 0.1343, 0.7392, 0.5441], ["H", "2i", 0.1446, 0.3515, 0.9524], ["H", "2i", 0.201, 0.063, 0.7159], ["H", "2i", 0.2749, 0.501, 0.7579], ["H", "2i", 0.3223, 0.0688, 0.0239], ["H", "2i", 0.3758, 0.8168, 0.7651], ["H", "2i", 0.458, 0.4692, 0.1754], ["H", "2i", 0.466, 0.1173, 0.7058], ["Cl", "2i", 0.3178, 0.9977, 0.4452], ["Cl", "2i", 0.346, 0.7849, 0.2494], ["Cl", "2i", 0.4391, 0.3264, 0.511]], "relaxed_in": "r²SCAN+rVV10", "starting_structure": "a measured one from the Crystallography Open Database"}, "values": {"filled_shells": {"Pd 4d": {"electrons_per_atom": 8.6, "centre_eV": -1.96, "lower_mark_eV": -5.7, "upper_mark_eV": -0.5}, "C 2p": {"electrons_per_atom": 2.7, "centre_eV": -5.15, "lower_mark_eV": -9.4, "upper_mark_eV": -1.1}, "N 2p": {"electrons_per_atom": 3.5, "centre_eV": -4.45, "lower_mark_eV": -9.1, "upper_mark_eV": -1.0}, "H 1s": {"electrons_per_atom": 0.7, "centre_eV": -6.49, "lower_mark_eV": -10.2, "upper_mark_eV": -3.7}, "Cl 3p": {"electrons_per_atom": 5.1, "centre_eV": -3.75, "lower_mark_eV": -7.2, "upper_mark_eV": -2.4}}, "shares_within_0.3_eV_of_the_valence_band_top_percent": {"C 2p": 94, "N 2p": 3, "Pd 4d": 1, "Cl 3p": 1, "the rest": 1}, "shares_within_0.3_eV_of_the_conduction_band_bottom_percent": {"C 2p": 83, "N 2p": 12, "Pd 4d": 1, "the rest": 3}, "shares_of_the_highest_filled_state_percent": {"C 2p": 97, "N 2p": 1, "Pd 4d": 1, "the rest": 1}, "shares_of_the_lowest_empty_state_percent": {"C 2p": 78, "N 2p": 15, "Pd 4d": 3, "the rest": 4}}, "ground_state": {"method": "r²SCAN+rVV10", "program": "our DFT code", "energy_above_hull_meV_per_atom": 374, "magnetic_order": "none"}, "notes_on_the_results": {"notes": ["What a shell has below the lowest energy that is counted, as in the 2s bands of N, O and F, is left out, so its count can be short. That limit may run through a band here, so the marks and centres of H 1s may depend on it.", "The remaining notes are on the crystal's structure and ground state.", "In our tests on crystals of molecules, so narrow a gap in r²SCAN+rVV10 was typically 25 to 40% narrower than HSE06's."]}, "run_times": {"this_property": ["Our DFT code, r²SCAN+rVV10 single point with density of states (65 atoms, 3×3×3 k-mesh, 294-point k-mesh for the density of states): 3.5 min on 16 vCPUs (Intel Xeon)."]}}